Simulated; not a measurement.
{"formula": "CaIrZn3", "space_group": "P4/nmm", "property": "dilute substitutional solute", "of": {"solute": "Cu"}, "method": {"name": "r²SCAN supercell, relaxed in a fixed cell and corrected for its strain", "program": "dft", "known_error": "In pure non-magnetic metals, plain r²SCAN missed 22 measured heats of solution by 0.13 eV on average and up to 0.5, 32 changes of volume by 0.6 Å³ and up to 3.8, with transition metals' the worst, and 18 bindings with a vacancy by 0.07 eV and up to 0.2, and all three heats at saturation were 0.3 to 0.7 eV too high; no compound was checked."}, "notes": ["One atom of Cu took the place of one of Ir or Zn or Ca in a supercell of 60 atoms that repeats every 10.1 Å, and the atoms were relaxed in the fixed cell. Each of four unlike sites was calculated.", "An element's sites are numbered in the order in which the structure lists them.", "The values leave out spin–orbit coupling."], "caution": "Some of these results are doubtful; see the notes after them.", "structure": {"origin_choice": 2, "cell": {"a": 6.128, "c": 5.12}, "sites": [["Ca", "2a", 0.75, 0.25, 0], ["Ir", "2c", 0.25, 0.25, 0.2792], ["Zn", "2c", 0.25, 0.25, 0.804], ["Zn", "4e", 0, 0, 0.5]], "relaxed_in": "r²SCAN", "starting_structure": "a calculated one from the Open Quantum Materials Database"}, "values": {"replaces": "Ir", "heat_of_solution_from_its_element_eV": -0.05, "chemical_potential_of_the_replaced_atom_for_that_heat_from_its_element_eV": -0.81, "heat_of_solution_at_saturation_eV": 0.08, "change_of_volume_Å3_per_solute_atom": -3.7}, "ground_state": {"method": "r²SCAN", "program": "dft", "energy_above_hull_meV_per_atom": 40, "magnetic_order": "none"}, "notes_on_the_results": {"notes": ["Its heat of solution on Ir is −0.05 eV, counted from fcc Cu (space group Fm-3m), so dissolving it gives off heat. By these energies the host lies above a mixture of other phases, and so can't grow in equilibrium. The conditions that those would set stand in for its growth, with a chemical potential, counted from the element at 0 K, of −0.81 eV for Ir. The heat would be 0.36 eV on Zn1, 0.56 eV on Zn2 and 2.13 eV on Ca. At saturation the heat on Ir is 0.08 eV, with chemical potentials, counted from the elements at 0 K, of −0.13 eV for Cu and −0.81 eV for Ir, in equilibrium with solid CaZn₅ from the Materials Project, solid CaIrZn₂ (structure by analogy), solid Ca₂Ir₃Zn₁₄ from our own calculations and solid CaCu₂Zn₉ from Alexandria. That heat depends on how stable solid CaIrZn₂, solid Ca₂Ir₃Zn₁₄ and solid CaCu₂Zn₉ really are, for which only a predicted structure was used. The higher the heat at saturation, the less dissolves. The host lies 40 meV per atom above its competing phases of other formulas, and is taken as level with them for the chemical potentials, which is a convention: setting them by the host and some of those phases could move a heat by many times that much.", "With the Cu on Ir, relaxing moves the nearest atoms: 6 Zn by between 0.07 Å inwards and 0.05 Å outwards. The Cu ends 0.05 Å off the site, and as nearest neighbours has 6 Zn at 2.36 to 2.78 Å. By the cell's stress and the host's bulk modulus, each atom of Cu would shrink the crystal by 3.7 Å³, or 19% of a mean atom's volume. The Cu has next to no moment.", "On Zn1 the Cu would change the volume by −3.9 Å³, and has 2 Ir at 2.46 to 2.77 Å and 4 Zn at 2.57 Å. On Zn2 it would change the volume by −3.8 Å³, and has 2 Ir at 2.48 Å and 2 Zn at 2.59 Å. On Ca it would change the volume by −2.3 Å³, ends 1.47 Å off the site, and has 4 Zn at 2.51 to 2.59 Å, 2 Ir at 2.67 Å and 1 Ca at 2.98 Å.", "No site between the atoms was calculated. Each cell was relaxed again after the Cu had been pushed 0.3 Å off its place, so that no symmetry could hold it. That lowered the cell's energy by 0.33 eV for the lone Cu on Ca, and the results above are for that form. A lower form may still have been missed. Zero-point motion and the entropy of vibrations are left out."]}, "run_times": {"this_property": ["Choice of a supercell: 2 s on 16 vCPUs (AMD EPYC).", "r²SCAN single point, 3 runs (10 atoms, 864 k-points): 76 s to 2.3 min each on 4 vCPUs (Intel Xeon), summing to 5.4 min.", "r²SCAN single point, 11 runs (60 atoms): from 55 s (16 k-points, spin-polarised) to 6.1 min (144 k-points) on 16 vCPUs, summing to 33 min.", "r²SCAN relaxation in a fixed cell, 13 runs (60 atoms, 16 k-points): from 26 s (4 steps) to 3.1 min (6 steps) on 16 vCPUs, summing to 21 min.", "Together these used 15 vCPU-hours.", "Its runs, timed or not, include those on the perfect crystal, but not any shared ones behind its elements' energies and its competing phases."]}}